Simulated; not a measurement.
{"formula": "YGa3Br6", "space_group": "P2_1/c", "property": "relaxed structure and formation energy", "method": {"name": "r²SCAN+rVV10", "program": "dft"}, "notes": ["The hull is built from a list of measured and predicted phases of these elements, in the same method. Most of those were relaxed by a learned potential and then loosely by DFT, which in a few left the potential's cell as it was.", "In our tests the cohesive energies of 22 transition metals missed by 0.4 eV per atom on average, and a compound carries its elements' errors in proportion.", "A label such as Ga1 counts that element's sites, in the structure's order.", "Our list of phases has no other structure of this formula, so none was compared.", "The gap of a halide in r²SCAN+rVV10 is typically 25 to 35% too narrow, by our tests."], "values": {"formation_energy_eV_per_atom": -1.14, "energy_above_hull_meV_per_atom": 90, "cohesive_energy_eV_per_atom": 3.37, "band_gap_eV": 3.05, "gap_is_direct": false, "least_direct_gap_eV": 3.17, "density_g_per_cm3": 4.19, "volume_Å3_per_atom": 30.83, "magnetic_order": "none", "dimensions_of_bonding": 3, "is_polar": false, "nearest_neighbours_Å": {"Y–Br": 2.79, "Ga–Br": 2.9}, "neighbours": {"Y": "6 Br (2 at 2.79 and 4 at 2.80 Å) [YBr₆ octahedron]", "Ga1": "6 Br (2 at 3.05, 2 at 3.07 and 2 at 3.08 Å) [GaBr₆ octahedron, angles 82 to 98°]", "Ga2": "6 Br at 2.90 to 3.45 Å [1 more Br at 3.57 Å]", "Br1": "1 Y at 2.80 Å and 3 Ga (1 at 2.90, 1 at 3.08 and 1 at 3.25 Å)", "Br2": "1 Y at 2.79 Å and 3 Ga (1 at 3.07, 1 at 3.13 and 1 at 3.45 Å)", "Br3": "1 Y at 2.80 Å and 3 Ga (1 at 2.99, 1 at 3.05 and 1 at 3.43 Å)"}, "lowest_mixture_of_other_formulas": [{"formula": "GaBr2", "space_group": "C2/m", "share_of_atoms": 0.45, "formation_energy_eV_per_atom": -0.838, "structure_is_from": "Alexandria"}, {"formula": "YBr3", "space_group": "C2/m", "share_of_atoms": 0.4, "formation_energy_eV_per_atom": -2.13, "structure_is_from": "the Materials Project"}, {"formula": "Ga", "share_of_atoms": 0.15}], "energy_above_that_mixture_meV_per_atom": 90}, "structure": {"cell": {"a": 7.172, "b": 8.121, "c": 12.397, "beta": 121.37}, "sites": [["Y", "2a", 0, 0, 0], ["Ga", "2d", 0.5, 0, 0.5], ["Ga", "4e", 0.2973, 0.0848, 0.7635], ["Br", "4e", 0.0792, 0.0569, 0.2429], ["Br", "4e", 0.219, 0.6995, 0.0738], ["Br", "4e", 0.3844, 0.1634, 0.0579]], "relaxed_in": "r²SCAN+rVV10", "before_relaxation": {"source": "a calculated one from the Alexandria database", "space_group": "P2_1/c", "cell": {"a": 7.411, "b": 8.389, "c": 12.943, "beta": 122.11}, "sites": [["Y", "2a", 0, 0, 0], ["Ga", "2d", 0.5, 0, 0.5], ["Ga", "4e", 0.3129, 0.0939, 0.7948], ["Br", "4e", 0.095, 0.0662, 0.2372], ["Br", "4e", 0.2534, 0.7227, 0.0855], ["Br", "4e", 0.3626, 0.1695, 0.0432]]}}, "notes_on_the_results": {"notes": ["DFT reaches this structure both by itself and after a learned potential has taken the relaxation's first steps. No distortion of lower symmetry was looked for, except any that an order of spins or orbitals brings, so the crystal may be unstable against one.", "Through its 6 Br, Y shares edges with 4 Ga, and corners with 10 Ga. Through its 6 Br, Ga1 shares faces with 2 Ga, and corners with 6 Y and 6 Ga (Ga–Br–Ga 87 to 126°). Through its 6 Br, Ga2 shares a face with 1 Ga, edges with 2 Y and 1 Ga, and corners with 2 Y and 7 Ga (Ga–Br–Ga 87 to 140°).", "The formation energy is relative to hcp Y (ferromagnetic in r²SCAN+rVV10, unlike the real metal; the moments lower that metal by about 40 meV per Y atom), α-Ga and solid Br₂.", "No moments survive from a start with parallel spins.", "The band gap is indirect, from the zone-boundary point k = (0, 0.5, 0.5) to the zone-boundary point k = (0.5, 0, 0). The least direct gap lies at the zone-boundary point k = (0.5, 0, 0). Here k is in the reciprocal axes of the conventional cell."], "on_the_method": {"known_error": "On compounds with a large volume per atom in our tests, it missed measured formation enthalpies by 0.06 eV per atom and volumes by 1.7% on average. Its competing phases and elements may have used any of our builds. Put on one zero, their energies agreed within 0.13 meV per atom in nine of ten, but about one magnetic run in fifty ended in another state."}}, "run_times": {"relaxation_and_ground_state": ["The learned potential PET-MAD, first guess at the structure, which DFT may not use (20 atoms): 22 s on 4 vCPUs (Intel Xeon).", "r²SCAN+rVV10 single point, 2 runs (20 atoms, spin-polarised): 5 s (24 k-points) and 20 s (18 k-points) on 16 vCPUs.", "r²SCAN+rVV10 relaxation, 4 runs (20 atoms): from 11 s (12 k-points, 4 steps) to 19 s (72 k-points, 2 steps) on 16 vCPUs (Intel Xeon), summing to 59 s.", "r²SCAN+rVV10 single point with band energies, 2 runs (20 atoms, 24 k-points): 10 s (bands at 70 k-points) and 17 s (bands at 33 k-points) on 16 vCPUs.", "Together these used 31 vCPU-minutes."]}}